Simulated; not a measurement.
{"step": "HN(CH3)2* → N(CH3)2* + H*", "face": "tetragonal WSi₂(112)", "about": "Part of a network of reactions for the thermal atomic layer deposition of WSi2 on itself. The slab was cut from the crystal at rev-vdW-DF2's lattice (a = 3.226, c = 7.858 Å), and is 8.4 Å thick, with its lowest 57% of atoms held and Si outermost. In rev-vdW-DF2 it had the lowest surface energy of 19 endings of 9 low-index faces that aren't polar, each in its smallest cell, at chemical potentials midway between those of the film's equilibria with its two neighbouring solids. In rev-vdW-DF2's tests of this slab with Cl, CO and an adatom, a finer k-mesh than the energies' moved an energy of adsorption by up to 0.005 eV (0.3%), a wider cell (where the site was the same) by 0.04 eV (2.4%), and more held layers by 0.09 eV (5.5%), where the percentages are of those energies' mean size. Its outer atoms shift off their symmetric places, in patterns that lie within 0.02 eV a cell of one another. The film is taken to be this form of the crystal, though it may grow in another, or be amorphous.", "method": "Plane-wave PAW DFT in our DFT code. rev-vdW-DF2 made the structures and vibrations, from starts that learned potentials proposed, and r²SCAN+rVV10, optB88-vdW and RPBE are single points on those structures. optB88-vdW is close kin to rev-vdW-DF2, so their agreement shows little, and RPBE has no dispersion, so it binds large fragments too weakly. A star marks what is adsorbed. Each fragment is alone in its cell on a clean face, where a film that grows is crowded and rough. Energies are electronic, with no zero-point energy unless they say so. The slab is W24Si60, with its lowest 48 atoms held, in a cell of 1.24 nm² by 25 Å, with a dipole correction. Its k-mesh is 2×2 shifted for structures and 3×3 for energies, which are extrapolated from a Gaussian smearing of 0.2 eV. Each energy had a search for lower electronic states. rev-vdW-DF2's also tested for a magnet, and the other methods have spin only where it found one. Wavenumbers are with the slab held still, so by the reduced mass the stretch of a bond to one of its atoms is too low, by up to about half where that atom is much the lighter. Reactants and products are each at their lowest found, and apart, from runs that aren't among those timed here. Free molecules and solids were relaxed in rev-vdW-DF2 too, in cells and meshes of their own, and each method has one cutoff for them and the slab. Atoms count as bonded within 1.22 times the sum of their covalent radii plus 0.1 Å, and hollows of different stacking aren't told apart.", "search": "The learned potential PET-MAD began 18 scans and 40 guesses with the bonds half made, and refined the lowest, which it also tried at 24 other places. Another learned potential climbed from 32 copies of the lowest tops. DFT tried 3 of the lowest paths, and a lower one may exist. Moves between sites and conformers are taken to be faster than the step. One calculator jumped between all these structures, which is the likely cause of any warning on its trajectory's energy.", "known_errors": ["Against 15 barriers of small molecules on Ru, Rh, Ir and NiAl, derived from measurements (three are those of functionals that match molecular beams, one of them RPBE), the mean absolute error was 0.41 eV (46% of the mean size) in rev-vdW-DF2, 0.50 (55%) in r²SCAN+rVV10, 0.35 (39%) in optB88-vdW and 0.16 (18%) in RPBE. On average rev-vdW-DF2 put the 7 from the gas 0.56 eV (77%) too low, the 5 splittings on the surface 0.29 eV (31%) too low and the 3 recombinations 0.28 eV (22%) too high. In rev-vdW-DF2, 29 differences between them of over 0.2 eV (0.87 on average) were 58% off, and 86% had the right sign. So rev-vdW-DF2 missed our pass mark (0.2 eV and 25%, with differences under 50% off and 85% right in sign). RPBE met it. Trends between faces are barely tested. No measured case had a halogen, a precursor or a large ligand, or was on Mo or a silicide.", "A random 162 steps were searched again on PET-MAD alone, about three times as hard and from another seed. In rev-vdW-DF2 its top was over 0.1 eV lower (about 14% of a typical barrier) in 24, and that much higher in 11. Only 10 of the lower ones were converged saddles that lead to the products, and those were at most 0.5 eV lower.", "As a test of the program alone, VASP made r²SCAN+rVV10 single points on the same structures for 1099 steps of smaller fragments without spin. Its barriers differed from our DFT code's by a mean 0.004 eV (0.6% of their mean size), and by at most 0.03."], "outcome": "The top is a saddle that was converged on DFT's forces, with a negative curvature along its mode. DFT relaxations from its two sides gave the structures before and after it. Those could stop at 0.05 eV/Å, so either may be a shelf and no true minimum.", "top_above_the_reactants_eV": {"rev-vdW-DF2": 0.97, "r²SCAN+rVV10": 1.08, "optB88-vdW": 0.98, "RPBE": 1.02, "range": "0.11 eV, 11% of their mean size (0.11 eV without RPBE)"}, "top_above_the_free_molecule_eV": {"rev-vdW-DF2": -0.47, "r²SCAN+rVV10": -0.54, "optB88-vdW": -0.47, "RPBE": 0.32, "range": "0.86 eV, 191% of their mean size (0.07 eV without RPBE)", "signs": "differ, but only by RPBE's"}, "reaction_energy_eV": {"rev-vdW-DF2": -0.45, "r²SCAN+rVV10": -0.47, "optB88-vdW": -0.53, "RPBE": -0.55, "range": "0.10 eV, 20% of their mean size (0.08 eV without RPBE)", "signs": "agree"}, "rates": {"about": "By transition-state theory, at kT/h over the highest in free energy of the top and the two sides, with no tunnelling, diffusion or count of equivalent paths. Where two fragments meet, a constant is per site, and is to be multiplied by both coverages. The adsorbate's atoms vibrate harmonically on a rigid slab, with imaginary modes and those under 50 cm⁻¹ raised to that, which understates the entropy of what is loosely bound.", "°C": [200, 300, 400], "forward": {"rev-vdW-DF2_zero_point_change_to_the_top_eV": -0.23, "rev-vdW-DF2_prefactor_over_the_top_at_300_°C_per_s": "4.4e+12", "log10_rate_constant_per_s": {"rev-vdW-DF2": [4.7, 6.1, 7.2], "r²SCAN+rVV10": [3.5, 5.2, 6.3], "optB88-vdW": [4.6, 6.1, 7.1], "RPBE": [4.1, 5.7, 6.8], "range": [1.2, 0.9, 0.9], "range_without_RPBE": [1.2, 0.9, 0.9]}}, "backward": {"rev-vdW-DF2_zero_point_change_to_the_top_eV": -0.06, "rev-vdW-DF2_prefactor_over_the_top_at_300_°C_per_s": "1.8e+12", "log10_rate_constant_per_s": {"rev-vdW-DF2": [-2.3, 0.3, 2.1], "r²SCAN+rVV10": [-3.6, -0.8, 1.1], "optB88-vdW": [-3.2, -0.5, 1.5], "RPBE": [-3.8, -1.0, 1.0], "range": [1.5, 1.3, 1.1], "range_without_RPBE": [1.3, 1.1, 1.0]}}, "from_the_gas": {"about": "Of an ideal gas that is trapped at every collision, and then either leaves or takes this step, on 15 sites a nm².", "collisions_per_site_and_s_at_10_Pa": [12000.0, 11000.0, 10000.0], "log10_chance_per_collision": {"rev-vdW-DF2": [0.0, 0.0, -0.2], "r²SCAN+rVV10": [0.0, 0.0, -0.1], "optB88-vdW": [0.0, 0.0, -0.2], "RPBE": [-6.4, -6.0, -5.6], "range": [6.4, 6.0, 5.5], "range_without_RPBE": [0.0, 0.0, 0.1]}}}, "in_rev-vdW-DF2": {"apart": {"HN(CH3)2*": "N to 1 Si", "N(CH3)2*": "N to 1 Si", "H*": "H to 1 Si"}, "along_the_path": {"before": {"eV_against_the_top_on_the_structures_mesh": -0.95, "parting_N5–H6_Å": 1.03, "bonded": "N to 1 Si"}, "top": {"eV_against_the_top_on_the_structures_mesh": 0.0, "parting_N5–H6_Å": 1.53, "bonded": "N to 1 Si; H to 1 Si"}, "after": {"eV_against_the_top_on_the_structures_mesh": -0.8, "parting_N5–H6_Å": 3.09, "bonded": "N to 1 Si; H to 1 Si"}}, "at_the_top": {"bonds_to_the_slab_Å": {"N5–Si(s)": [1.83], "H6–Si(s)": [1.73]}, "own_bonds_Å": {"C1–N5": 1.47, "N5–C7": 1.47}, "bader_charge_e": -0.63, "bader_charges_e": {"C1": 0.31, "N5": -1.3, "C7": 0.32}, "work_function_eV": {"clean": 4.63, "with_it": 4.01}, "largest_move_of_a_slab_atom_Å": 0.36, "wavenumbers_cm-1": "1091i 80 94 114 175 193 265 280 371 505 849 905 1029 1049 1080 1137 1150 1218 1384 1410 1423 1432 1438 1452 2904 2909 2964 2970 3003 3019", "structure_Å": "C1 0.00 0.00 2.54; H2 0.74 -0.64 3.05; H3 -0.64 -0.63 1.91; H4 -0.62 0.49 3.31; N5 0.66 1.02 1.72; H6 -0.46 1.65 0.90; C7 1.37 2.01 2.52; H8 0.66 2.52 3.19; H9 1.85 2.75 1.87; H10 2.15 1.53 3.14; Si(s) 1.29 0.58 0.05; Si(s) -1.53 1.50 -0.45"}}, "notes": ["No barrier was sought between the gas and its adsorbed state."], "run_times": ["a search for a fragment's poses with the learned potential PET-MAD (94 atoms): 486 s on 16 vCPUs (Intel Xeon).", "a search for a step's saddles with the learned potential PET-MAD (94 atoms): 1,173 s on 16 vCPUs (AMD EPYC).", "rev-vdW-DF2 search for a saddle and its ends in our DFT code, with the learned potential PET-MAD choosing the steps (94 atoms): 3,457 s on 16 vCPUs (Intel Xeon).", "rev-vdW-DF2 relaxation of a slab in our DFT code (84 atoms): 26 s on 16 vCPUs (AMD EPYC).", "rev-vdW-DF2 single point on a slab in our DFT code, with a search for lower electronic states, 3 runs (84 to 94 atoms): 16 to 946 s each on 16 vCPUs (AMD EPYC, Intel Xeon).", "r²SCAN+rVV10 single point on a slab in our DFT code, with a search for lower electronic states, 2 runs (84 to 94 atoms): 82 to 354 s each on 16 vCPUs (AMD EPYC, Intel Xeon).", "optB88-vdW single point on a slab in our DFT code, with a search for lower electronic states, 2 runs (84 to 94 atoms): 29 to 63 s each on 16 vCPUs (AMD EPYC, Intel Xeon).", "RPBE single point on a slab in our DFT code, with a search for lower electronic states, 2 runs (84 to 94 atoms): 19 to 120 s each on 16 vCPUs (AMD EPYC, Intel Xeon).", "searches for saddles and their ends with a learned potential, and not DFT (94 atoms): 10 s on one shared H100.", "rev-vdW-DF2 force constants of an adsorbate by finite differences in our DFT code, 2 runs (94 atoms): 1,189 to 1,339 s each on 16 vCPUs (Intel Xeon)."]}